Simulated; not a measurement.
{"formula": "Lu5GaS9", "space_group": "P-1", "property": "point defect", "of": {"defect": "Er on Lu's site", "site": ["Lu", "2i", 0.2486, 0.4896, 0.0101]}, "method": {"name": "r²SCAN supercell at one k-point, searched from several starting structures in PBEsol, corrected for its size, and set against HSE06's band edges, with the 4f electrons of Er held in the core, as many as Er³⁺ has", "program": "VASP 6.6.1, with our DFT code for the band edges and the permittivity, and pydefect 0.10.1 for the correction", "known_error": "This sort of defect wasn't checked systematically, but donors' levels deeper than 0.1 eV were 0.4 eV from measured ones on average, and anion vacancies' 0.6 eV; any level at which the 4f shell of Er gains or loses an electron is missing, and so is any charge that needs one, and localised holes were up to 0.8 eV too deep; formation energies were 0.5 eV off for Schottky and Frenkel pairs, nearly all in halides, and a like calculation of neutral oxygen vacancies was 0.8 eV off."}, "notes": ["The 4f electrons of Er are held in the core, so any band edge, level or trapping that they would bring is left out.", "The remaining notes are on the crystal's structure and ground state.", "The gap in r²SCAN is typically 20 to 30% too narrow, by our tests."], "caution": "Some of these results are doubtful; see the notes after them.", "values": {"host_band_gap_eV": 2.76, "stable_charges": [1, 0], "transition_levels": [{"charges": "+1/0", "above_valence_band_eV": 0.1, "below_conduction_band_eV": 2.66, "kind": "hole localised at the defect"}], "formation_energy_with_fermi_level_at_valence_band_top_eV": {"+1": -0.08, "0": 0.03, "-1": 3.15, "-2": 6.5}, "formation_energy_with_fermi_level_in_mid_gap_eV": 0.03, "growth_for_these_energies": {"favours_the_defect": "most", "chemical_potentials_from_elements_at_0_K_eV": {"Er": -6.01, "Lu": -5.81}, "in_equilibrium_with": ["solid Lu₂S₃ (structure by analogy)", "solid Er₃GaS₆ from the Materials Project"]}, "unpaired_electrons_outside_4f_shells": {"+1": 1, "0": 0}}, "structure": {"cell": {"a": 7.745, "b": 10.045, "c": 10.147, "alpha": 106.29, "beta": 100.27, "gamma": 101.86}, "sites": [["Lu", "2i", 0.0358, 0.1891, 0.4565], ["Lu", "2i", 0.1375, 0.8537, 0.2227], ["Lu", "2i", 0.2486, 0.4896, 0.0101], ["Lu", "2i", 0.3097, 0.8218, 0.8782], ["Lu", "2i", 0.361, 0.1575, 0.7668], ["Ga", "2i", 0.3772, 0.5978, 0.4747], ["S", "2i", 0.0484, 0.6678, 0.9572], ["S", "2i", 0.0869, 0.9819, 0.8147], ["S", "2i", 0.1396, 0.3217, 0.7359], ["S", "2i", 0.1884, 0.6634, 0.6097], ["S", "2i", 0.2324, 0.0038, 0.4942], ["S", "2i", 0.3258, 0.3508, 0.3996], ["S", "2i", 0.3493, 0.6766, 0.2794], ["S", "2i", 0.418, 0.9923, 0.1545], ["S", "2i", 0.4801, 0.3338, 0.0393]], "relaxed_in": "r²SCAN", "starting_structure": "a measured one from the Crystallography Open Database"}, "ground_state": {"method": "r²SCAN", "program": "our DFT code", "energy_above_hull_meV_per_atom": 0, "magnetic_order": "none"}, "notes_on_the_results": {"notes": ["Charges from +2 to −2 were calculated, in a supercell of 60 atoms whose images lie 11.4 Å apart. There, at one mean-value k-point, away from Γ, VASP relaxed 18 defect structures with PBEsol, and then, with r²SCAN, the best at each charge that the defect held. A relaxation stops, often at its first step in the second functional, once it is predicted to gain under 4 meV more in the first or 8 meV in the second, and that gain is counted. One that runs out of steps may have up to 50 meV left. The size correction (after Kumagai and Oba) uses a static permittivity of 12.2 to 13.5 by axis. Of three sites it is on the one that is lowest at a charge of 0, by 0.01 and 0.04 eV in PBEsol. Its other charges were started only there, and on another site its levels may differ. Of the five sites that Lu has, only three were calculated.", "Aligned by the mean electrostatic potential, HSE06's valence-band top lies 0.39 eV below r²SCAN's, and its conduction-band bottom 0.20 eV above r²SCAN's, whose gap is 2.17 eV with the supercell's settings. Unless it is said below, a deep level stays put while those edges move, so its depth changes by that edge's shift.", "At the level (+1/0) the hole is localised on a pair of S that were 3.71 Å apart. Its energy is taken from the orbital that it empties, in the distorted cell with that orbital filled, since r²SCAN would spread it out, and moves with the valence-band top from r²SCAN to HSE06. No negative state was found to be stable in the gap (though the crossing (0/−1) lies only 0.37 eV inside the conduction band).", "At a charge of 0, it has 6 S at 2.65 to 2.73 Å, where Lu had 6 S at 2.64 to 2.71 Å. At a charge of +1 the defect has the localised hole. It is shared by two S, which close from 3.71 to 3.34 Å and hold 42% and 28% of its orbital.", "These further numbers aren't settled. The distortion that traps the hole costs 0.51 eV, so that its light would peak at 2.14 eV.", "With the Fermi level at the valence-band top, the formation energy is 1.18 eV at a charge of +2. By these runs that charge is never stable, and in a larger cell the defect may not keep it.", "With the Fermi level less than 0.08 eV above the valence-band top its energy is below zero, so it would form until it had pushed the Fermi level back.", "At a charge of −1 and −2, where it isn't stable, the last carriers may be the band's own, which only so small a cell holds near the defect. The level (+1/0) lies so near the valence-band top that the charge +1 may not be stable. An electron that might trap itself beside it wasn't sought. Only the nearest neighbours are listed, so longer bonds may be left out. HSE06 often makes so wide a gap too narrow, by a few tenths of an eV or, in the widest, by over 2 eV, so levels may lie further from one edge or both than is given, and one just inside the true gap may be missed. The edges' error also passes into the formation energies of charged states, and of those with a shallow or localised carrier."]}, "run_times": {"this_property": ["Our DFT code, r²SCAN single point (30 atoms, 12 k-points): 46 s on 4 vCPUs (Intel Xeon).", "Our DFT code, HSE06 single point (30 atoms, 12 k-points): 3.4 min on 32 vCPUs (Intel Xeon).", "Our DFT code, r²SCAN single point with band energies (30 atoms, 36 k-points, bands at 4 k-points): 12 s on 16 vCPUs (AMD EPYC).", "Our DFT code, r²SCAN DFPT Γ-point phonons, permittivity and Born charges with their ground state (30 atoms, 36 k-points, further k-points of its own for the field's response): 5.4 min on 16 vCPUs (AMD EPYC).", "pydefect, finite-size charge corrections, 23 runs: 2 to 6 s each on 4 vCPUs, summing to 69 s.", "Its runs, timed or not, include those on the perfect crystal, and any on an element, but not those behind its hull of competing phases."]}}